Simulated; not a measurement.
{"film": "amorphous In–Ga–Zn oxide (In:Ga:Zn = 1:1:2)", "defect": "one H in an oxygen vacancy", "method": "Plane-wave PAW DFT in VASP 6.6.1, with the potentials In_d, Ga_d_GW, Zn, O and H, at 450 eV, in a periodic amorphous cell of about 72 metal atoms, made self-consistent at the one k-point (¼, ¼, ¼). Each run begins with a rough one in PBEsol, which in a charged cell gives a BRMIX warning, as it starts from neutral atoms. Every run is a single point at a structure that r²SCAN relaxed in our DFT code, in a cell that a learned potential had quenched. A defect's structure is a minimum from a search about one site. It needn't be the lowest there, nor its charge the stable one. The cell has one defect for about 100 O, and a uniform background cancels any charge. Its O are matched to the perfect film's by the least movement, which also names any vacant site, and a distance from the defect is from the nearest of that site and its H. r²SCAN and LAK are meta-GGAs, and HSE06 is a screened hybrid. A shift is a core electron's binding energy, as XPS sees it, less its element's mean in the perfect cell. An initial-state shift has no hole, and is that of the depth of r²SCAN's 1s level, for the metals too. A shift with the hole comes from the cost in total energy of taking an electron from one atom's O 1s, In 3d, Ga 2p or Zn 2p shell and out of the cell, while the valence electrons relax, without spin, and the atoms and the other core electrons are held. That cost less the 1s level's depth is set against its mean over eight O, or two atoms of that metal, drawn at random from the perfect cell, and the difference is added to the initial-state shift. A defect's cell is aligned with the perfect one on the levels of the half of the atoms that lie furthest from the defect. The atoms described are any hydroxyl's O, the nearest metal to any H on metal and, where electrons are trapped, the nearby metal or pair of metals whose spheres gain most s electrons in r²SCAN. Beside an H, those must also match the metals that hold the electrons in our DFT code. If that leaves no O or no metal, the most changed one is added, which is that within 4 Å whose 1s level the defect moves most, up or down. In, Ga and Zn count as bonded to O within 2.65, 2.35 and 2.5 Å, and to H within 2.45, 2.2 and 2.25, and H to O within 1.3.", "film's_making": "The film is modelled by 8 cubic, periodic and stoichiometric cells of 162 atoms, with no surface and no hydrogen of their own. A learned potential cooled each from a melt, at 30 K/ps from 1,900 to 700 K, at no pressure. Most compositions were cooled more slowly, but those like this one then tend to crystallise. r²SCAN relaxed the cells to zero pressure, though a cube keeps a shear stress of about 1 GPa, and aged them: it put a vacancy (neutral, and +2) or a proton at each O, or a hydride beside each metal atom, relaxed, undid that and relaxed again, and kept any form that was over 0.04 eV lower with no O–O or metal–metal bond. A wider search can still find lower ones. A sputtered or ALD film isn't made so, and its structure may differ.", "known_errors": "An initial-state shift can have the wrong sign beside a defect: in our first 450 or so defects, r²SCAN's hole added 0.4 to 1.0 eV at a hydroxyl, and took 0.3 to 1.0 eV from a metal with trapped electrons, 0.2 ± 0.1 from a hydride's metal and 0.1 ± 0.2 from an O beside a vacancy. Beside a charged defect that was alone, with no free carriers, the shifts would be roughly 0.2 eV higher for each positive charge and lower for each negative one, which can be 100% of them, and that isn't added. The few drawn atoms leave the zero of the shifts with a hole unsure by about 0.04 eV, or 8% of a shift of 0.5 eV. In five defects' cells, a cutoff of 600 eV or four k-points moved r²SCAN's shifts by at most 0.01 eV, or 2% of their mean size. Between gases, such shifts were within about 5% of those of PySCF with all electrons, though each metal had only two or three gases. No larger cell was tried, and no second code has repeated a film.", "lab_check": "Against hydroxyls' measured O 1s shifts in eight crystalline hydroxides and oxyhydroxides, r²SCAN's were 14% (0.16 eV) off on average, mostly too small, which passes our bar of 25%. LAK's and HSE06's were 12% off. In amorphous InGaZnO₄, ZnGa₂O₄ and ZnAl₂O₄, seven separations of O 1s from a metal's line, less the same in that metal's own oxide, were 92% (0.23 eV) off in r²SCAN, which misses that bar, though the sources themselves scatter by 0.1 to 0.3 eV. The shifts of metal–metal bonds in GaSe and InSe had the right sign and were 33% too small, but are too few for a test. No shift at a vacancy or a hydride was checked.", "series": "XPS shifts: single H atoms in oxygen vacancies in amorphous In–Ga–Zn oxide (In:Ga:Zn = 1:1:2)", "cell": {"name": "cell 5, site 159, from a later search", "atoms_with_no_defect": "In18 Ga18 Zn36 O90", "side_Å": 12.83, "film's_density_g/cm³": 5.67}, "charge": "−1", "hydrogen_is": "H on metal", "metals_about_the_vacant_site_in_the_perfect_film": "Ga2Zn", "atoms_within_4_Å_of_the_defect_or_described_below,_by_their_numbers_in_this_cell,_xyz_in_Å": "the vacant site: 0.29 -0.17 1.54; H 161: 0.00 0.00 0.00; Ga 27: 1.43 -0.08 2.57; Zn 63: 0.15 -1.65 0.08; Ga 21: -0.93 0.54 2.56; Zn 39: -1.35 0.17 -1.15; Zn 45: 1.12 2.04 -0.97; O 98: -1.65 -1.77 -0.77; O 87: -0.11 1.21 -2.29; O 119: -1.83 -1.01 2.97; O 109: 2.42 -1.70 2.17; O 147: 0.47 2.63 0.76; O 76: 1.64 -1.87 -1.26; O 134: 2.66 0.83 -0.61; O 136: -2.09 1.51 1.43; O 110: 2.96 1.06 2.47; O 137: 0.13 -3.29 1.22; O 122: 1.46 0.01 4.50; Ga 33: 2.79 -0.53 -1.84; O 158: -0.94 1.64 4.15; Ga 29: 1.49 -3.26 2.54; O 97: -3.16 0.80 -1.21; Zn 68: -1.34 3.31 1.03; Ga 26: 3.79 1.11 0.84; Zn 52: 0.44 -0.38 -3.76; Ga 34: -3.64 0.97 0.56; O 95: 0.64 -3.11 4.18", "about_this_form": ["Its H is bonded as at charge +1, and metals nearby trap the two further electrons. Except in Ga-rich films with no In, such forms nearly always lie over their site's form at +1 in HSE06, even with the Fermi level at the conduction edge."], "atoms": [{"line": "O 1s of atom 98", "is": "the most changed O within 4 Å", "neighbours_(and_how_many_O_each_metal_has)": "Zn at 1.96 Å (5 O), Zn at 1.99 Å (3 O), Zn at 2.00 Å (3 O), Zn at 2.00 Å (4 O)", "from_the_defect_Å": 2.54, "in_the_perfect_film": "Zn at 1.93 Å (3 O), Zn at 1.95 Å (4 O), Zn at 2.05 Å (5 O), Zn at 2.08 Å (4 O)", "moved_from_there_Å": 0.3, "initial-state_shift_in_r²SCAN_eV": -0.57, "of_which_the_change_from_the_perfect_film_eV": -0.59, "shift_with_the_hole_eV": {"r²SCAN": -0.75, "LAK": -0.79, "HSE06": -0.82}}, {"line": "Zn 2p of atom 63", "is": "the nearest metal to an H on metal", "neighbours": "O at 1.99, 1.99 and 2.02 Å; H at 1.66 Å; nearest metal Zn at 2.66 Å", "from_the_defect_Å": 1.66, "in_the_perfect_film": "O at 1.95, 1.96, 2.03 and 2.03 Å; nearest metal Ga at 3.11 Å", "moved_from_there_Å": 0.18, "initial-state_shift_in_r²SCAN_eV": 0.46, "of_which_the_change_from_the_perfect_film_eV": 0.41, "shift_with_the_hole_eV": {"r²SCAN": 0.13, "LAK": 0.1, "HSE06": 0.1}}, {"line": "Ga 2p of atom 27", "is": "a metal with a share of the trapped electrons", "neighbours": "O at 1.91, 1.94 and 1.94 Å; nearest metal Ga at 2.44 Å", "from_the_defect_Å": 1.54, "in_the_perfect_film": "O at 1.80, 1.84, 1.85 and 1.86 Å; nearest metal In at 2.95 Å", "moved_from_there_Å": 0.4, "s_electrons_gained_in_r²SCAN": 0.12, "initial-state_shift_in_r²SCAN_eV": 0.02, "of_which_the_change_from_the_perfect_film_eV": -0.02, "shift_with_the_hole_eV": {"r²SCAN": -0.48, "LAK": -0.5, "HSE06": -0.54}}, {"line": "Ga 2p of atom 21", "is": "a metal with a share of the trapped electrons", "neighbours": "O at 1.84, 1.89 and 1.93 Å; nearest metal Ga at 2.44 Å", "from_the_defect_Å": 1.74, "in_the_perfect_film": "O at 1.81, 1.85, 1.88 and 1.89 Å; nearest metal Ga at 3.05 Å", "moved_from_there_Å": 0.24, "s_electrons_gained_in_r²SCAN": 0.07, "initial-state_shift_in_r²SCAN_eV": -0.25, "of_which_the_change_from_the_perfect_film_eV": 0.02, "shift_with_the_hole_eV": {"r²SCAN": -0.76, "LAK": -0.81, "HSE06": -0.85}}], "other_atoms_within_4_Å": {"columns": "the atom (and its neighbours), its distance from the defect in Å, its initial-state shift in r²SCAN, and the change in that from the perfect film, in eV", "rows": ["Zn 39 (3 O and 1 H, was 3 O) 1.78 0.25 -0.31", "Zn 45 (4 O) 2.52 -0.01 -0.03", "O 87 (GaZn3) 2.60 0.36 -0.33", "O 119 (GaZn2) 2.69 -0.73 -0.01", "O 109 (Ga2Zn) 2.70 0.19 -0.22", "O 147 (InZn2) 2.78 -0.65 0.01", "O 76 (Ga2Zn) 2.79 0.39 -0.14", "O 134 (Ga2Zn) 2.85 0.22 -0.10", "O 136 (Ga2Zn) 2.91 -0.08 -0.12", "O 110 (InGa2) 3.09 0.24 -0.23", "O 137 (Ga2Zn) 3.14 0.57 0.01", "O 122 (InGaZn2) 3.19 -0.10 -0.33", "Ga 33 (4 O) 3.38 0.01 -0.09", "O 158 (GaZn3) 3.41 0.01 -0.28", "Ga 29 (4 O) 3.46 0.09 -0.12", "O 97 (InGaZn) 3.48 -0.29 -0.12", "Zn 68 (4 O) 3.72 -0.50 0.06", "Ga 26 (4 O) 3.80 0.22 -0.07", "Zn 52 (4 O) 3.80 0.44 -0.28", "Ga 34 (4 O) 3.81 -0.41 -0.01", "O 95 (Ga2Zn) 3.96 0.20 -0.07"]}, "initial-state_shifts_in_r²SCAN_of_the_cell's_89_O": {"mean_change_from_the_perfect_film_of_the_14_within_4_Å_eV": -0.18, "greatest_eV": {"here": 0.75, "at_the_same_sites_in_the_perfect_film": 0.72}, "number_over_+0.8_eV": {"here": 0, "at_the_same_sites_in_the_perfect_film": 0}}, "rough_addition_to_the_shifts_beside_the_defect_if_it_were_alone,_with_no_background_or_free_carriers,_as_a_point_charge_in_the_film's_calculated_static_permittivity_eV": -0.23, "mean_seconds_for_one_hole_on_16_vCPUs,_with_the_last_two_starting_from_r²SCAN's_orbitals": {"the start in PBEsol": 227, "r²SCAN": 356, "LAK": 402, "HSE06": 2238}, "run_times": ["r²SCAN ground state, with core levels and field gradients, in VASP, 2 runs (162 atoms): 554 to 559 s each on 16 vCPUs (AMD EPYC, Intel Xeon).", "single points with a core hole in r²SCAN, then LAK, then HSE06, in VASP, 4 runs (162 atoms): 2,462 to 4,247 s each on 16 vCPUs (AMD EPYC).", "LAK ground state, with core levels and field gradients, in VASP (162 atoms): 696 s on 16 vCPUs (Intel Xeon).", "HSE06 ground state, with core levels and field gradients, in VASP (162 atoms): 2,383 s on 16 vCPUs (Intel Xeon)."]}